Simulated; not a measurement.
{"title": "Dissociative adsorption, on bare Ta(110): InMe₃ dissociates at its bond to Me", "sort": "dissociative adsorption", "process": "Steps of this sort occur in chemical vapour and atomic layer deposition. These molecules and this surface are one of many combinations that were calculated for comparison, and need not be a working process.", "equation": "InMe₃ → InMe₂* + Me*", "notation": "A star marks what is bound to the surface. Me is methyl.", "surface": "bare Ta(110)", "molecules": ["InMe₃, trimethylindium (TMIn)"], "series": [{"series": "on several surfaces: InMe₃ dissociates at its bond to Me", "what_changes": "the surface", "here": "bare Ta(110)"}, {"series": "on bare Ta(110): MMe₃ dissociates at its bond to Me", "what_changes": "the central atom M", "here": "In"}], "method": {"slab": "The slab was cut from the bulk crystal, with 4 atomic layers. The lowest 2 are held at the bulk's places. The cell has r²SCAN+rVV10's own lattice constants. For this record DFT relaxed all but the 32 held atoms of the slab's 64 (Ta₆₄), in a periodic cell of 11.41 by 11.41 Å at 109° (1.23 nm²) that is 25 Å high.", "dft": "Plane-wave PAW DFT in our DFT code, with a cutoff of 510 eV (around which the plane waves fade out), a 3×3 mesh of k-points shifted from Γ by 0.5 and 0.5 of a step, Gaussian smearing of 0.2 eV and a dipole correction. Each gas is one molecule in a box, at the same cutoff. Structures were converged on r²SCAN+rVV10's own forces, to 0.03 eV/Å unless a doubt says otherwise, by our optimiser, in which a learned potential only chooses the next point. Each energy is then a single point with a search for lower electronic states, magnetic ones included. The values in rev-vdW-DF2 and RPBE are such single points on r²SCAN+rVV10's structures, and not those methods' own minima or saddles. RPBE has no dispersion term, so can put a state that dispersion binds, as it does a large adsorbed molecule, far too high.", "search": "Paths were searched with the potential PET-MAD (PET-MAD-S 1.6, learned from r²SCAN without spin), with D3(BJ) added. From 6 choices of reacting atoms it relaxed 224 poses with the bonds half made, tried to climb from 35 of them to saddles, and drove the bonds from 20 other starts, and found 17 paths, repeats included. The choices were of these sorts: over one Ta atom; with the molecule's In brought to a Ta atom bonded to ten Ta, and its C to a Ta atom bonded to ten Ta. A second learned potential made 156 further searches for saddles and relaxed 200 poses of the adsorbed gas. 6 of the lowest paths were then tried in DFT. The record gives one that runs downhill from the gas if there is one, and otherwise the lowest, preferring those without side reactions. Each saddle has a negative curvature in DFT, and was followed down on both sides. A lower path, or another reaction altogether, may exist. Any barrier between the gas and the path's start wasn't searched for in DFT.", "zero_point_terms": "They are harmonic, from the vibrations of 15 atoms at and around the reacting bonds, with all the others held. Each is for r²SCAN+rVV10's own states, and needn't suit a method whose value is between others.", "warnings": "The optimiser's points go through the program's interface for dynamics, which can warn of a trajectory's energy whenever the search jumps to an unrelated structure. A real change of electronic state at a given structure shows against its single point, and is then listed as a doubt."}, "known_errors": ["This sort of step missed our check against measurements. Against 10 barriers from the gas to the dissociation of H₂, CH₄ and NH₃ on elemental metals, derived from experiments, r²SCAN+rVV10 was off by 0.34 eV on average (55% of their mean size), and too low in 9. Of 24 differences over 0.3 eV between those cases, r²SCAN+rVV10 had the right sign in 24, and was off by 0.26 eV (35%) on average. Most of the references are for a rigid face, where ours relaxes. That of H₂ on Ru is on the way in from the gas, where ours is a later saddle. No precursor was checked.", "In 97 random steps of this kind, searched with one potential, a second search with twice the tries found a path more than 0.1 eV lower, or one with no barrier, in 16, where barriers averaged 0.9 eV. Three slower ones hadn't ended, and neither search can find a mechanism that wasn't among its routes.", "On our structures, mostly of non-metals, VASP's single points repeated 133 of r²SCAN+rVV10's barriers to 0.008 eV on average (1% of their mean size), and 159 reaction energies to 0.012 eV (1%). A finer k-mesh moved such values by under 0.01 eV on average (under 1%), and by 0.17 eV at most.", "Energies are electronic ones, extrapolated to no smearing, with no zero-point, thermal or entropy terms and no spin–orbit coupling. They hold for this slab and coverage, and the slab's size wasn't varied for this case."], "reacting_bonds": {"site_and_mechanism": "with the molecule's In brought to a Ta atom bonded to ten Ta, and its C to a Ta atom bonded to ten Ta", "bonds_to_break": ["In65–C70"], "pairs_that_the_search_drew_together": ["In65–Ta50", "C70–Ta62"]}, "outcome": "One saddle was found on the path.", "values": [{"quantity": "barrier", "definition": "The energy of the saddle less that of the path's start.", "eV": {"r²SCAN+rVV10": 0.01, "rev-vdW-DF2": 0.01, "RPBE": 0.01}, "agreement": "The slab's 2 methods with dispersion span 0.00 eV.", "zero_point_term_to_add_eV": {"r²SCAN+rVV10": -0.02}}, {"quantity": "saddle's energy from the gas", "definition": "The energy of the saddle less that of the reactants apart. It's negative where the saddle lies below the gas's level.", "eV": {"r²SCAN+rVV10": -2.55, "rev-vdW-DF2": -2.03, "RPBE": -0.91}, "agreement": "The slab's 2 methods with dispersion agree on the sign, and span 0.52 eV, or 20% of r²SCAN+rVV10's value. RPBE, without dispersion, has the same sign as r²SCAN+rVV10.", "zero_point_term_to_add_eV": {"r²SCAN+rVV10": -0.07}}, {"quantity": "reverse barrier", "definition": "The energy of the saddle less that of the path's end.", "eV": {"r²SCAN+rVV10": 1.05, "rev-vdW-DF2": 0.97, "RPBE": 0.9}, "agreement": "The slab's 2 methods with dispersion span 0.08 eV, or 8% of r²SCAN+rVV10's value.", "zero_point_term_to_add_eV": {"r²SCAN+rVV10": -0.02}}, {"quantity": "adsorption energy", "definition": "The energy of the path's start less that of the reactants apart. It's negative where the gas binds, before it reacts. Only places near the reacting sites were searched.", "eV": {"r²SCAN+rVV10": -2.56, "rev-vdW-DF2": -2.04, "RPBE": -0.92}, "agreement": "The slab's 2 methods with dispersion agree on the sign, and span 0.52 eV, or 20% of r²SCAN+rVV10's value. RPBE, without dispersion, has the same sign as r²SCAN+rVV10.", "zero_point_term_to_add_eV": {"r²SCAN+rVV10": -0.06}}, {"quantity": "reaction energy", "definition": "The energy of the path's end less that of the reactants apart. It's negative where the step releases energy. The product is the minimum in which this path ends, and may not be the lowest.", "eV": {"r²SCAN+rVV10": -3.6, "rev-vdW-DF2": -3.0, "RPBE": -1.81}, "agreement": "The slab's 2 methods with dispersion agree on the sign, and span 0.60 eV, or 17% of r²SCAN+rVV10's value. RPBE, without dispersion, has the same sign as r²SCAN+rVV10.", "zero_point_term_to_add_eV": {"r²SCAN+rVV10": -0.05}}, {"quantity": "reaction energy to the lowest product found", "definition": "The same equation's energy, to the lowest product of a separate search over sites and conformers, which a learned potential proposed and DFT relaxed. No path to that product was calculated. This case's series take this value. Its route or site, before it relaxed: over one Ta atom. In it In65 is bonded to C70, C74, Ta62, Ta51 and Ta63; C66 is bonded to H69, H67, H68, Ta50, Ta54 and Ta49.", "eV": {"r²SCAN+rVV10": -3.75, "rev-vdW-DF2": -3.13, "RPBE": -1.97}, "agreement": "The slab's 2 methods with dispersion agree on the sign, and span 0.62 eV, or 17% of r²SCAN+rVV10's value. RPBE, without dispersion, has the same sign as r²SCAN+rVV10."}], "rate_constants": {"about": "log₁₀ of rates in s⁻¹ over one saddle at one site, by harmonic transition-state theory. Each takes its method's energies, and r²SCAN+rVV10's quantum vibrations of the atoms that the zero-point terms cover, with those under 50 cm⁻¹ raised to that. The spread is that of the methods with dispersion. It isn't the whole error, since tunnelling, other paths, anharmonic motion and the other atoms' entropy are left out. None is given where a barrier is too low for the theory, or from a molecule that the method binds by under 3kT. They haven't been checked against measurements, and aren't rates of growth or etching.", "tables": [{"of": "Backwards from the path's end over the saddle.", "rates": [{"celsius": 100, "log10_per_second": {"r²SCAN+rVV10": -1.0, "rev-vdW-DF2": 0.0, "RPBE": 0.9}, "spread_in_decades": 1.0}, {"celsius": 200, "log10_per_second": {"r²SCAN+rVV10": 2.0, "rev-vdW-DF2": 2.8, "RPBE": 3.5}, "spread_in_decades": 0.8}, {"celsius": 300, "log10_per_second": {"r²SCAN+rVV10": 3.9, "rev-vdW-DF2": 4.6, "RPBE": 5.2}, "spread_in_decades": 0.7}, {"celsius": 400, "log10_per_second": {"r²SCAN+rVV10": 5.3, "rev-vdW-DF2": 5.9, "RPBE": 6.4}, "spread_in_decades": 0.6}]}]}, "notes": ["In the potential, 11 of the 17 paths that were found reached the product with no saddle."], "states": {"about": "All of these are r²SCAN+rVV10's, unless a key names another method. An atom's number is its place in the cell, and a bonded neighbour is any atom within about 1.3 times the sum of the covalent radii, which at a saddle can be a mere contact. Energies count from the surface before the step, with any arriving gas far away. An imaginary wavenumber is from DFT's curvature along a direction that the optimiser's model gave, so its size is a lower limit. Where a molecule has no bound empty level, its LUMO is a state of its box. A d band's centre is taken from 10 eV below the Fermi level to 5 eV above. The dipole is the whole cell's, and is positive where its positive end is on top.", "in_order": [{"state": "the surface before the step", "is": "a minimum", "bonded_neighbours_Å": {"Ta50": "10 Ta at 2.78 to 3.30", "Ta62": "10 Ta at 2.78 to 3.29"}, "bader_charges_e": {"Ta50": -0.13, "Ta62": -0.13}, "work_function_eV": 4.98, "d_band_centres_from_the_fermi_level_eV": {"Ta50": 0.65, "Ta62": 0.65}, "dipole_e_Å": 0.04}, {"state": "the arriving gas", "is": "a molecule of InC₃H₉", "lengths_Å": {"In65–C70": 2.17}, "bonded_neighbours_Å": {"In65": "C66 2.17, C70 2.17, C74 2.17", "C70": "H71 1.09, H72 1.09, H73 1.09, In65 2.17"}, "bader_charges_e": {"In65": 1.23, "C70": -0.38}, "homo_lumo_gap_eV": {"r²SCAN+rVV10": 4.75}}, {"state": "the path's start", "is": "a minimum", "energy_eV": -2.56, "lengths_Å": {"In65–C70": 2.51, "In65–Ta50": 3.04, "C70–Ta62": 2.25}, "bonded_neighbours_Å": {"Ta50": "H68 2.14, C66 2.27, 10 Ta at 2.88 to 3.44, In65 3.04", "Ta62": "H71 2.19, C70 2.25, 10 Ta at 2.86 to 3.48, In65 2.98", "In65": "C74 2.15, C66 2.51, C70 2.51, Ta51 2.85, Ta62 2.98, Ta50 3.04, Ta63 3.59", "C70": "H72 1.09, H73 1.09, H71 1.14, Ta62 2.25, In65 2.51"}, "bader_charges_e": {"Ta50": 0.39, "Ta62": 0.36, "In65": 0.61, "C70": -0.56, "sum over the atoms from the gas": -0.85}, "work_function_eV": 4.3, "dipole_e_Å": 0.49, "other_bonds_since_the_reactants": "Ta50–C66, Ta50–H68, Ta51–In65, Ta62–In65, Ta62–H71 and Ta63–In65 formed"}, {"state": "the saddle", "is": "a saddle", "energy_eV": -2.55, "lengths_Å": {"In65–C70": 2.64, "In65–Ta50": 3.03, "C70–Ta62": 2.26}, "imaginary_wavenumber_per_cm": 182, "bonded_neighbours_Å": {"Ta50": "H68 2.15, C66 2.27, 10 Ta at 2.88 to 3.44, In65 3.03", "Ta62": "C70 2.26, 10 Ta at 2.86 to 3.44, In65 3.00", "In65": "C74 2.15, C66 2.50, C70 2.64, Ta51 2.84, Ta62 3.00, Ta50 3.03, Ta63 3.61", "C70": "H72 1.10, H73 1.10, H71 1.12, Ta62 2.26, In65 2.64"}, "bader_charges_e": {"Ta50": 0.38, "Ta62": 0.38, "In65": 0.6, "C70": -0.55, "sum over the atoms from the gas": -0.87}, "work_function_eV": 4.3, "dipole_e_Å": 0.49, "other_bonds_since_the_reactants": "Ta50–C66, Ta50–H68, Ta51–In65, Ta62–In65 and Ta63–In65 formed"}, {"state": "the path's end", "is": "a minimum", "energy_eV": -3.6, "lengths_Å": {"In65–C70": 3.89, "In65–Ta50": 3.08, "C70–Ta62": 2.44}, "bonded_neighbours_Å": {"Ta50": "H68 2.14, C66 2.25, 10 Ta at 2.88 to 3.51, In65 3.08", "Ta62": "H72 2.24, C70 2.44, 10 Ta at 2.81 to 3.41, In65 3.13", "In65": "C74 2.15, C66 2.57, Ta51 2.79, Ta50 3.08, Ta62 3.13, Ta63 3.35", "C70": "H71 1.10, H73 1.12, H72 1.12, Ta58 2.41, Ta57 2.42, Ta62 2.44"}, "bader_charges_e": {"Ta50": 0.39, "Ta62": 0.18, "In65": 0.41, "C70": -0.66, "sum over the atoms from the gas": -1.16}, "work_function_eV": 4.27, "dipole_e_Å": 0.51, "other_bonds_since_the_reactants": "Ta50–C66, Ta50–H68, Ta51–In65, Ta57–C70, Ta57–H73, Ta58–C70, Ta62–In65, Ta62–H72 and 1 more formed"}]}, "structures": {"about": "Positions in Å of the reacting groups and the atoms that hold them, with the vacuum along +z. The slab is periodic in its plane, so two bonded atoms may be printed a cell apart. The minima and saddles are r²SCAN+rVV10's.", "the path's start": "Ta50 2.89 8.12 13.20; Ta51 1.93 10.81 12.82; Ta57 -1.91 5.34 12.85; Ta58 -2.87 8.10 12.85; Ta62 -0.03 8.10 13.24; Ta63 -0.95 10.78 12.90; In65 1.39 9.63 15.36; C66 3.04 7.75 15.43; H67 3.67 8.30 16.13; H68 3.81 7.12 14.85; H69 2.45 7.02 15.98; C70 -0.41 7.88 15.45; H71 -1.34 7.52 14.89; H72 -0.84 8.52 16.22; H73 0.00 6.98 15.92; C74 1.42 10.07 17.47; H75 1.39 9.14 18.04; H76 2.32 10.62 17.71; H77 0.55 10.68 17.72", "the saddle": "Ta50 2.88 8.12 13.19; Ta51 1.92 10.81 12.82; Ta57 -1.92 5.32 12.85; Ta58 -2.86 8.10 12.85; Ta62 0.00 8.12 13.20; Ta63 -0.96 10.79 12.90; In65 1.41 9.64 15.36; C66 3.01 7.70 15.42; H67 3.65 8.23 16.14; H68 3.76 7.06 14.84; H69 2.38 6.99 15.96; C70 -0.46 7.78 15.38; H71 -1.49 7.52 15.01; H72 -0.68 8.44 16.23; H73 -0.06 6.85 15.77; C74 1.39 10.00 17.48; H75 1.35 9.06 18.02; H76 2.29 10.54 17.76; H77 0.52 10.61 17.74", "the path's end": "Ta50 2.83 8.10 13.25; Ta51 1.93 10.83 12.81; Ta57 -1.92 5.37 12.94; Ta58 -2.87 8.09 12.91; Ta62 -0.04 8.05 12.97; Ta63 -0.94 10.76 12.91; In65 1.20 9.75 15.28; C66 2.85 7.79 15.48; H67 3.41 8.38 16.20; H68 3.65 7.15 14.97; H69 2.21 7.08 16.01; C70 -1.53 7.06 14.63; H71 -2.27 7.62 15.23; H72 -0.54 7.39 15.05; H73 -1.60 6.02 15.04; C74 0.77 9.67 17.39; H75 0.51 8.65 17.67; H76 1.65 9.98 17.95; H77 -0.05 10.34 17.62"}, "run_times": ["search for the step's paths with the learned potential PET-MAD and D3(BJ) (77 atoms): 2,356 s on 16 vCPUs (AMD EPYC).", "first guesses at the step's saddles with the learned potential PET-MAD and D3(BJ) (77 atoms): 216 s on 16 vCPUs (AMD EPYC).", "searches for saddles and their ends with a learned potential, and not DFT, 3 runs (77 atoms): 41 to 82 s each on one shared H100.", "turning groups about their bonds, with no energies: 2 s on 4 vCPUs (AMD EPYC).", "relaxations with a learned potential, and not DFT, 2 runs (77 atoms): 32 to 42 s each on one shared H100.", "checks of the proposed structures with the learned potential PET-MAD and D3(BJ), 2 runs (77 atoms): 20 to 103 s each on 8 vCPUs (AMD EPYC, Intel Xeon).", "r²SCAN+rVV10 relaxation in our DFT code, with the learned potential PET-MAD choosing the steps, 8 runs (64 to 77 atoms): 187 to 1,333 s each on 16 vCPUs (AMD EPYC, Intel Xeon).", "r²SCAN+rVV10 single point in our DFT code, with a search for lower electronic states, 11 runs (64 to 77 atoms): 1,110 to 3,646 s each on 16 vCPUs (AMD EPYC, AMD EPYC 9755, Intel Xeon, Intel Xeon 6975P-C, Intel Xeon Platinum 8488C).", "r²SCAN+rVV10 relaxation of a molecule in our DFT code, with the learned potential PET-MAD choosing the steps (13 atoms): 16 s on 8 vCPUs (AMD EPYC).", "r²SCAN+rVV10 single point of a molecule in our DFT code, with a search for lower electronic states (13 atoms): 22 s on 8 vCPUs (AMD EPYC).", "r²SCAN+rVV10 search for saddles and their ends in our DFT code, with the learned potential PET-MAD choosing the steps (77 atoms): 14,718 s on 16 vCPUs (Intel Xeon).", "search for the lowest product with the learned potential PET-MAD and D3(BJ) (77 atoms): 281 s on 16 vCPUs (AMD EPYC).", "a run of our DFT code that needed more memory, 3 runs (77 atoms): 1,062 to 1,526 s each on 16 vCPUs (AMD EPYC, AMD EPYC 9755, Intel Xeon).", "rev-vdW-DF2 single point in our DFT code, with a search for lower electronic states (77 atoms): 710 s on 32 vCPUs (Intel Xeon).", "RPBE single point in our DFT code, with a search for lower electronic states, 2 runs (64 to 77 atoms): 1,217 to 1,653 s each on 16 vCPUs (Intel Xeon).", "rev-vdW-DF2 single point of a molecule in our DFT code, with a search for lower electronic states (13 atoms): 30 s on 8 vCPUs (AMD EPYC).", "RPBE single point of a molecule in our DFT code, with a search for lower electronic states (13 atoms): 18 s on 8 vCPUs (AMD EPYC).", "rev-vdW-DF2 single point in our DFT code, with a search for lower electronic states (64 atoms): 635 s on 16 vCPUs (AMD EPYC).", "rev-vdW-DF2 single points on 3 structures in our DFT code, with a search for lower electronic states (77 atoms): 1,351 s on 32 vCPUs (Intel Xeon).", "RPBE single points on 3 structures in our DFT code, with a search for lower electronic states (77 atoms): 1,080 s on 32 vCPUs (AMD EPYC).", "r²SCAN+rVV10 force constants by finite differences in our DFT code, 4 runs (64 to 77 atoms): 818 to 14,064 s each on 16 vCPUs (AMD EPYC, Intel Xeon).", "r²SCAN+rVV10 force constants by finite differences in our DFT code (13 atoms): 418 s on 8 vCPUs (AMD EPYC)."]}